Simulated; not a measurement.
{"formula": "Cs3Dy3HfS8", "space_group": "R-3m", "property": "effective masses", "method": {"name": "r²SCAN+rVV10 without spin–orbit coupling or phonons, as the bare bands' conductivity masses, averaged over each edge's carriers at 300 K", "program": "Our DFT code and BoltzTraP2 26.3.1", "known_error": "We have no test with 4f electrons in the core, and in our tests against HSE06 with spin–orbit coupling, r²SCAN's mean masses were 8% off for the electrons of 12 semiconductors and 13% off for the holes of nine, which were mostly too light."}, "notes": ["A carrier's mass is the harmonic mean over directions.", "The distance to the next band is the least at one k-point, among the states within 0.1 eV of the edge.", "Real 4f levels, which are left out, can lie within the gap, and then take the place of a band edge.", "Spin–orbit coupling splits a degenerate valence top, and can make the holes' density-of-states mass lighter.", "The remaining notes are on the crystal's structure and ground state.", "Dy is calculated as trivalent, with its 4f electrons held in the core, so their moment and levels are left out. Its PAW file is pslibrary's, regenerated with an added f projector that was set by agreement with VASP.", "The gap in r²SCAN+rVV10 is usually too narrow, but the 4f levels that are left out, above all Pr's and Tb's, can really lie inside a wide gap, and make the real one narrower still.", "The ground state's values with spin–orbit coupling are our DFT code's without it, plus the changes that VASP finds in r²SCAN, since our DFT code can't add it with our PAW files that hold 4f electrons in the core."], "values": {"electron_mass_mₑ": 0.55, "electron_masses_by_direction_mₑ": {"in the ab plane": 0.48, "along c": 0.81}, "electron_density_of_states_mass_mₑ": 0.55, "effective_density_of_conduction_states_at_300_K_per_cm3": 1e+19, "conduction_bottom_at": "Γ", "distance_to_the_next_conduction_band_eV": 0.33, "hole_mass_mₑ": 0.88, "hole_masses_by_direction_mₑ": {"in the ab plane": 0.6, "along c": 13}, "hole_density_of_states_mass_mₑ": 2.1, "effective_density_of_valence_states_at_300_K_per_cm3": 7.5e+19, "valence_top_at": "Γ", "distance_to_the_next_valence_band_eV": 0.0}, "structure": {"cell": {"a": 7.89, "c": 24.452}, "sites": [["Cs", "9d", 0.5, 0, 0.5], ["Dy", "9e", 0.5, 0, 0], ["Hf", "3a", 0, 0, 0], ["S", "6c", 0, 0, 0.2727], ["S", "18h", 0.1574, 0.8426, 0.0586]], "relaxed_in": "r²SCAN+rVV10", "starting_structure": "a calculated one from the Alexandria database"}, "ground_state": {"method": "r²SCAN+rVV10", "program": "our DFT code", "energy_above_hull_meV_per_atom": 0, "magnetic_order_without_4f_moments": "none"}, "notes_on_the_results": {"notes": ["Two bands meet at the valence top, to within 5 meV."]}, "run_times": {"this_property": ["Our DFT code, r²SCAN+rVV10 single point with band energies, 5 runs (15 atoms, 25 k-points): from 9 s (bands at 86 k-points) to 38 s (bands at 320 k-points) on 16 vCPUs, summing to 1.9 min.", "BoltzTraP2, band interpolation and Boltzmann transport (15 atoms, 6 bands, 185 irreducible k-points): 4 s on 4 vCPUs (Intel Xeon).", "Together these used 30 vCPU-minutes."]}}